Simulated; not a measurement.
{"reaction": "RuI3 → RuI2 + I", "what": "Loss of I from ruthenium triiodide as a radical, in the gas", "about": "Each species is calculated as one uncharged molecule in vacuum, in its lowest form found, whatever its form in a real solid, liquid or vapour. Molecules are chosen to fill series, and some have never been made.", "series": ["Loss of I from MI3 as a radical, in the gas", "Loss of X from RuX3 as a radical, in the gas", "Loss of I from RuIₙ as a radical, in the gas"], "method": {"program": "The DFT code, in Gaussian basis sets, with all electrons and scalar relativity (X2C).", "structures": "Shapes, conformers and spins were searched with the learned potential OrbMol-v2. The lowest few of each spin were then relaxed in PBE0-D3(BJ), which also gave the harmonic vibrations. That used x2c-TZVPPall on C and H, and the energies' basis on other atoms.", "energies": "Single points on those structures, each with a search for lower electronic states, in x2c-TZVPPall (quadruple zeta from K on) with added diffuse functions, and with no counterpoise correction. Open shells are unrestricted, and so is a singlet where that lowers it. Each species has the spin that is lowest in ωB97M-V, which is the main method. ωB97M(2) is a double hybrid. Its second-order term can fail badly for a partly filled d shell, above all in the first row.", "CCSD(T)": "On restricted Hartree–Fock orbitals, in x2c-TZVPPall, plus MP2's change on going to x2c-QZVPPall with added diffuse functions. Hf to Hg instead have cc-pwCVTZ-PP and cc-pwCVQZ-PP, with core potentials. The valence is correlated, with any shells just under it, and the rest is frozen. It isn't extrapolated to a complete basis. Where CCSD(T)'s reference wasn't Hartree–Fock's lowest determinant, both runs of MP2 kept that reference, by maximum overlap. ", "thermal_terms": "An ideal gas at 1 bar, of rigid rotors with PBE0-D3(BJ)'s unscaled harmonic vibrations. The entropy of modes under about 100 cm⁻¹ is damped by Grimme's formula. Only one conformer counts, so entropies and free energies of floppy molecules are rough. All the methods share these terms, and the spin–orbit shift.", "charges_and_bond_orders": "Intrinsic charges and spin populations come from the DFT code's own form of intrinsic atomic orbitals, and bond orders are Wiberg–Mayer indices in similar orbitals.", "spin_orbit_coupling": "Its shift is that of self-consistent two-component PBE0, in a triple-zeta basis with spin–orbit core potentials on heavy atoms. A light degenerate radical has its first-order lowering instead, and a free F, Cl or Br atom has its hydride's shift plus that lowering (an atom's from the DFT code's built-in PBE atom)."}, "check_against_measurements": "This reaction counts as unchecked, as the check had too few cases like it. On 30 measured transition metals' bond enthalpies (nearly all to F, Cl or methyl, and none of them to Zr or Hf), ωB97M-V is off by a mean of 18 kJ/mol (4.8%), and passes the marks that were set beforehand.", "check_of_the_search": "Of 139 random reactions that were searched again, with 2.5 times the effort and other random starts, 0 of 263 species and 2 of 32 saddles came out over 4 kJ/mol lower. The largest fall in a barrier was 41 kJ/mol (13%). The reaction enthalpies moved by a mean of 0.1 kJ/mol (0.04%). That leaves out 1 whose repeat hadn't ended.", "doubts": ["Some of these results are doubtful; see the notes after them."], "products_less_reactants": {"enthalpy_at_298_K_kJ_per_mol": {"ωB97M-V": 132.9, "PBE0-D3(BJ)": 164.8, "r²SCAN-D4": 192.5, "ωB97M(2)": 172.5, "CCSD(T)": 163.7}, "agreement": "The 5 values agree on its sign. They span 60 kJ/mol, or 45% of ωB97M-V's.", "its_parts_kJ_per_mol": {"ωB97M-V electronic energy": 159.7, "spin–orbit shift": -27.2, "PBE0-D3(BJ) zero-point energy": -2.0, "heating to 298 K": 2.3}, "PBE0-D3(BJ)_entropy_at_298_K_J_per_mol_K": 106, "ωB97M-V_Gibbs_energy_at_1_bar_kJ_per_mol": {"298 K": 101, "500 K": 78, "700 K": 55}, "D3(BJ)_dispersion's_part_of_PBE0's_value_kJ_per_mol": 12.3}, "the_broken_bond_in_PBE0-D3(BJ)": {"ligand": "I", "distances_Å": {"Ru–I": 2.523}, "bond_order": 0.92, "relaxed_force_constant_N_per_m": 178, "ligand's_intrinsic_charge_e": -0.25, "ligand's_Bader_charge_e": -0.26, "electronic_energy_to_part_the_unrelaxed_fragments_kJ_per_mol": 240, "their_relaxation_afterwards_kJ_per_mol": {"the rest": -48, "the ligand": 0}}, "ceilings_on_the_rate": {"method": "A rough ceiling, as no path was searched: the equilibrium constant, times the rate at which the two products would rejoin if every collision of hard spheres 5 Å across did so, and at most kT/h. A barrier to rejoining, a change of spin or the need to line up makes the real rate lower, perhaps by powers of ten. It's the forward rate alone, in the high-pressure limit, so a small molecule at a reactor's pressure can be far slower, and a surface far faster. The rates aren't checked against measurements, and an error of 10 kJ/mol changes one 8-fold at 300 °C. The methods share their entropies, whose error can be tenfold too, and isn't in the spread.", "200 °C": {"log10_of_the_rate_per_s": {"ωB97M-V": 0.6, "PBE0-D3(BJ)": -2.9, "r²SCAN-D4": -6.0, "ωB97M(2)": -3.8, "CCSD(T)": -2.8}, "spread_across_methods_in_powers_of_ten": 6.6, "in_ωB97M-V": {"set_by": "the products' parting", "ΔH_kJ_per_mol": 134, "log10_of_the_prefactor_of_exp(−ΔH/RT)_per_s": 15.4}}, "300 °C": {"log10_of_the_rate_per_s": {"ωB97M-V": 3.2, "PBE0-D3(BJ)": 0.3, "r²SCAN-D4": -2.3, "ωB97M(2)": -0.4, "CCSD(T)": 0.4}, "spread_across_methods_in_powers_of_ten": 5.4, "in_ωB97M-V": {"set_by": "the products' parting", "ΔH_kJ_per_mol": 135, "log10_of_the_prefactor_of_exp(−ΔH/RT)_per_s": 15.5}}, "400 °C": {"log10_of_the_rate_per_s": {"ωB97M-V": 5.0, "PBE0-D3(BJ)": 2.5, "r²SCAN-D4": 0.4, "ωB97M(2)": 1.9, "CCSD(T)": 2.6}, "spread_across_methods_in_powers_of_ten": 4.6, "in_ωB97M-V": {"set_by": "the products' parting", "ΔH_kJ_per_mol": 135, "log10_of_the_prefactor_of_exp(−ΔH/RT)_per_s": 15.5}}}, "species": [{"species": "RuI3", "name": "ruthenium triiodide", "formula": "I3Ru", "spin": "quartet", "⟨S²⟩_in_ωB97M-V": 3.79, "spins_tried": ["doublet", "quartet", "sextet"], "electronic_energies_of_other_low_spins_over_this_one_kJ_per_mol": {"sextet": {"ωB97M-V": 27.8, "PBE0-D3(BJ)": 16.5, "r²SCAN-D4": 16.8, "ωB97M(2)": 31.2}, "doublet": {"ωB97M-V": 33.6, "PBE0-D3(BJ)": 40.6, "r²SCAN-D4": 44.0, "ωB97M(2)": 28.8}}, "starts_relaxed": {"by the learned potential": 54, "by DFT, until clearly higher": 15}, "in_PBE0-D3(BJ)": {"bonds_to_the_centre": [{"ligand": "I", "count": 2, "distances_Å": {"Ru–I": 2.523}, "bond_order": 0.92, "relaxed_force_constant_N_per_m": 178, "ligand's_intrinsic_charge_e": -0.25}, {"ligand": "I", "count": 1, "distances_Å": {"Ru–I": 2.486}, "bond_order": 1.11, "relaxed_force_constant_N_per_m": 190, "ligand's_intrinsic_charge_e": -0.09}], "angles_degrees": {"I–Ru–I": [106, 148]}, "centre's_charge_e": {"intrinsic": 0.58, "Bader": 0.64}, "centre's_intrinsic_spin_population": 2.41, "dipole_moment_D": 0.17, "highest_filled_level_eV": -7.24, "orbital_gap_eV": 2.67, "zero_point_energy_kJ_per_mol": 5.0, "entropy_at_298_K_J_per_mol_K": 402, "strongest_harmonic_infrared_bands_[cm⁻¹,km/mol]": [[250, 17], [276, 58]], "atoms_Å": "Ru 0.000 0.000 0.000; I 1.325 -0.959 -1.921; I 0.081 2.470 -0.272; I -1.372 -0.426 2.074"}}, {"species": "RuI2", "name": "ruthenium diiodide", "formula": "I2Ru", "spin": "quintet", "⟨S²⟩_in_ωB97M-V": 6.013, "spins_tried": ["singlet", "triplet", "quintet"], "electronic_energies_of_other_low_spins_over_this_one_kJ_per_mol": {"broken-symmetry triplet (a mixture of spins, with ⟨S²⟩ = 3.00 in ωB97M-V)": {"ωB97M-V": 78.9, "PBE0-D3(BJ)": 73.4, "r²SCAN-D4": 65.9, "ωB97M(2)": 84.1}}, "starts_relaxed": {"by the learned potential": 26, "by DFT, until clearly higher": 9}, "in_PBE0-D3(BJ)": {"bonds_to_the_centre": [{"ligand": "I", "count": 2, "distances_Å": {"Ru–I": 2.556}, "bond_order": 0.89, "relaxed_force_constant_N_per_m": 172, "ligand's_intrinsic_charge_e": -0.37}], "angles_degrees": {"I–Ru–I": [180]}, "centre's_charge_e": {"intrinsic": 0.75, "Bader": 0.74}, "centre's_intrinsic_spin_population": 3.46, "dipole_moment_D": 0.0, "highest_filled_level_eV": -7.44, "orbital_gap_eV": 3.32, "zero_point_energy_kJ_per_mol": 3.0, "entropy_at_298_K_J_per_mol_K": 327, "strongest_harmonic_infrared_bands_[cm⁻¹,km/mol]": [[275, 83]], "atoms_Å": "Ru 0.000 0.000 0.000; I -2.154 0.520 1.274; I 2.153 -0.522 -1.275"}}, {"species": "I", "name": "iodine atom", "formula": "I", "smiles": "[I]", "spin": "doublet", "⟨S²⟩_in_ωB97M-V": 0.753}], "notes_on_the_results": {"doubts": ["ωB97M-V's reaction energy is 31 kJ/mol below CCSD(T)'s 191 (both electronic), so the main value is unsure.", "RuI2 has a degenerate ground state, whose spin–orbit lowering (about 12 kJ/mol to first order) is treated only roughly, and may be missed in part or wholly. Every method shares that error.", "The DFT code warned of RuI3 in CCSD(T) (reference not lowest), so that method's value is less sure."]}, "run_times": ["search over shapes, conformers and spins, with the learned potential OrbMol-v2, 2 runs (3 to 4 atoms): 10 to 26 s each on 4 vCPUs (AMD EPYC).", "PBE0-D3(BJ) relaxations and vibrations, in the DFT code, 3 runs (1 to 4 atoms): 6 to 12,191 s each on 4 vCPUs (AMD EPYC).", "single points in four functionals, with PBE0's charges and bond orders, in the DFT code, 6 runs (1 to 4 atoms): 7 to 1,046 s each on 4 vCPUs (AMD EPYC).", "PBE0 single points without and with spin–orbit coupling, in the DFT code, 3 runs (1 to 4 atoms): 4 to 111 s each on 4 vCPUs (AMD EPYC).", "CCSD(T) in a triple-zeta basis, and MP2 in a quadruple-zeta one, in the DFT code, 2 runs (4 atoms): 2,143 to 2,287 s each on 16 vCPUs (AMD EPYC, Intel Xeon).", "CCSD(T) in a triple-zeta basis, and MP2 in a quadruple-zeta one, in the DFT code (3 atoms): 414 s on 8 vCPUs (AMD EPYC).", "CCSD(T) in a triple-zeta basis, and MP2 in a quadruple-zeta one, in the DFT code (1 atoms): 5 s on 4 vCPUs (AMD EPYC).", "PBE0-D3(BJ) single points of the two unrelaxed fragments, in the DFT code (3 atoms): 52 s on 4 vCPUs (AMD EPYC)."]}